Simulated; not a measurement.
{"formula": "In2Te2S", "space_group": "Imm2", "property": "effective masses", "method": {"name": "r²SCAN+rVV10 without spin–orbit coupling or phonons, as the bare bands' conductivity masses, averaged over each edge's carriers at 300 K", "program": "The DFT code and BoltzTraP2 26.3.1", "known_error": "In our tests against HSE06 with spin–orbit coupling, r²SCAN's mean masses were 8% off for the electrons of 12 semiconductors and 13% off for the holes of nine, which were mostly too light."}, "notes": ["A carrier's mass is the harmonic mean over directions.", "The distance to the next band is the least at one k-point, among the states within 0.1 eV of the edge.", "Spin–orbit coupling on its heavy atoms can change the masses markedly.", "The remaining notes are on the crystal's structure and ground state.", "The gap in r²SCAN+rVV10 is typically 20 to 30% too narrow, by our tests.", "With spin–orbit coupling a gap in r²SCAN+rVV10 is usually too narrow, so it needn't be nearer the real one than the gap without."], "structure": {"cell": {"a": 4.36, "b": 12.726, "c": 5.894}, "sites": [["In", "4d", 0, 0.1507, 0], ["Te", "4d", 0, 0.3533, 0.1907], ["S", "2a", 0, 0, 0.2503]], "relaxed_in": "r²SCAN+rVV10", "starting_structure": "a calculated one, made by putting other elements into a structure from the Materials Project or the Crystallography Open Database and relaxing it with the learned potential PET-OMat"}, "values": {"electron_mass_mₑ": 0.16, "electron_masses_by_direction_mₑ": {"along b": 0.15, "along a": 0.15, "along c": 0.19}, "electron_density_of_states_mass_mₑ": 0.16, "effective_density_of_conduction_states_at_300_K_per_cm3": 1.5e+18, "conduction_bottom_at": "Γ", "distance_to_the_next_conduction_band_eV": 1.5, "hole_mass_mₑ": 0.66, "hole_masses_by_direction_mₑ": {"along b": 0.49, "along a": 0.75, "along c": 0.87}, "hole_density_of_states_mass_mₑ": 1.4, "effective_density_of_valence_states_at_300_K_per_cm3": 4.2e+19, "valence_top_at": "Γ", "distance_to_the_next_valence_band_eV": 0.0}, "ground_state": {"method": "r²SCAN+rVV10", "program": "dft", "energy_above_hull_meV_per_atom": 42, "magnetic_order": "none"}, "run_times": {"this_property": ["r²SCAN+rVV10 single point with band energies (5 atoms, 64 k-points, bands at 65 k-points): 26 s on 4 vCPUs (AMD EPYC).", "r²SCAN+rVV10 single point with band energies, 5 runs (5 atoms, 64 k-points): from 8 s (bands at 283 k-points) to 12 s (bands at 320 k-points) on 16 vCPUs (AMD EPYC), summing to 44 s.", "BoltzTraP2, band interpolation and Boltzmann transport (5 atoms, 4 bands, 818 irreducible k-points): 29 s on 4 vCPUs (AMD EPYC).", "Together these used 15 vCPU-minutes."]}}